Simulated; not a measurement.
{"formula": "Rb2Se2", "space_group": "P-62m", "property": "point defect", "of": {"defect": "Rb vacancy", "site": ["Rb", "3g", 0.6479, 0, 0.5]}, "method": {"name": "r²SCAN+rVV10 supercell at one k-point, searched from several starting structures in PBEsol, corrected for its size, and set against HSE06's band edges", "program": "VASP 6.6.1, with our DFT code for the band edges and the permittivity, and pydefect 0.10.1 for the correction", "known_error": "This sort of defect wasn't checked systematically, but donors' levels deeper than 0.1 eV were 0.4 eV from measured ones on average, and anion vacancies' 0.6 eV, and localised holes were up to 0.8 eV too deep; formation energies were 0.5 eV off for Schottky and Frenkel pairs, nearly all in halides, and a like calculation of neutral oxygen vacancies was 0.8 eV off."}, "notes": ["Charges from +3 to −1 were calculated, in a supercell of 48 atoms whose images lie 11.1 Å apart. There, at one mean-value k-point, away from Γ, VASP relaxed 13 defect structures with PBEsol, and then, with r²SCAN+rVV10, the best at each charge that the defect held. A relaxation stops, often at its first step in the second functional, once it is predicted to gain under 4 meV more in the first or 8 meV in the second, and that gain is counted. One that runs out of steps may have up to 50 meV left. The size correction (after Kumagai and Oba) uses a static permittivity of 4.7 to 6.8 by axis. Of two sites it is on the one that is lowest at a charge of +1, by 0.08 eV in PBEsol. Its other charges were started only there, and on another site its levels may differ.", "The remaining notes are on the crystal's structure and ground state.", "A real form can lie above another if it is made at high pressure or temperature. DFT can also misrank two forms, as r²SCAN puts rutile above anatase, and hcp Co above bcc.", "The gap in r²SCAN+rVV10 is typically 20 to 30% too narrow, by our tests."], "caution": "Some of these results are doubtful; see the notes after them.", "structure": {"cell": {"a": 9.272, "c": 6.145}, "sites": [["Rb", "3f", 0.3134, 0, 0], ["Rb", "3g", 0.6479, 0, 0.5], ["Se", "2e", 0, 0, 0.3045], ["Se", "4h", "1/3", "2/3", 0.1969]], "relaxed_in": "r²SCAN+rVV10", "starting_structure": "a calculated one from the Materials Project"}, "values": {"host_band_gap_eV": 1.87, "stable_charges": [0, -1], "further_charges_may_be_stable": true, "transition_levels": [{"charges": "0/-1", "above_valence_band_eV": 1.19, "below_conduction_band_eV": 0.68, "kind": "hole localised at the defect"}], "formation_energy_with_fermi_level_at_valence_band_top_eV": {"0": 0.81, "-1": 2.0}, "formation_energy_with_fermi_level_in_mid_gap_eV": 0.81, "growth_for_these_energies": {"favours_the_defect": "most", "chemical_potentials_from_elements_at_0_K_eV": {"Rb": -1.79}, "in_equilibrium_with": ["solid Rb₂Se₃ from the Materials Project"]}, "opposite_growth": {"chemical_potentials_from_elements_at_0_K_eV": {"Rb": -1.64}, "in_equilibrium_with": ["solid Rb₅Se₃ (structure by analogy)"], "adds_to_formation_energy_eV": 0.15}, "unpaired_electrons": {"0": 1, "-1": 0}, "capture_of_a_carrier": {"charge_before": 0, "captures": "electron", "zero_phonon_line_eV": 0.68, "relaxation_energy_eV": 0.44, "mean_phonon_energy_meV": 26, "huang_rhys_factor": 16.9, "classical_barrier_to_nonradiative_capture_eV": 0.03, "emission_peak_if_radiative_eV": null, "emission_width_at_300_K_eV": null}}, "ground_state": {"method": "r²SCAN+rVV10", "program": "our DFT code", "energy_above_hull_meV_per_atom": 14, "magnetic_order": "none"}, "notes_on_the_results": {"notes": ["Aligned by the mean electrostatic potential, HSE06's valence-band top lies 0.35 eV below r²SCAN+rVV10's, and its conduction-band bottom 0.36 eV above r²SCAN+rVV10's, whose gap is 1.17 eV with the supercell's settings. Unless it is said below, a deep level stays put while those edges move, so its depth changes by that edge's shift.", "At the level (0/−1) the hole is localised on a bonded pair of Se that were 2.39 Å apart. Its energy is taken from the orbital that it empties, in the distorted cell with that orbital filled, since r²SCAN would spread it out, and moves with the valence-band top from r²SCAN to HSE06. It isn't known whether the defect can turn positive, since no starting structure put a second hole into the first one's distortion.", "At a charge of −1, its 6 nearest Se (at first 3.48 to 3.54 Å away) move by 0.1 to 0.4 Å outwards. At a charge of 0 the defect has the localised hole. It is shared by two Se that were already bonded, and hold 44% and 43% of its orbital. Their bond shortens from 2.39 to 2.28 Å. The first Se's 5 bonds to Rb, of 3.40 to 3.44 Å, lengthen by between 0.09 and 0.22 Å.", "At a charge of 0 the defect can capture an electron from the conduction-band bottom, which frees 0.68 eV. The atoms then move, by 4.7 amu^½ Å in mass-weighted distance, and give 0.44 eV to phonons, so the emission peaks at 0.24 eV. Of that relaxation, 0.17 eV is the correction for the cell's size, mostly for the ions' polarisation beyond it. The motion and its forces are only those within the cell. By the forces that set off that motion, the phonons' mean energy is 26 meV, and so the Huang–Rhys factor is 17. That makes the band 0.25 eV wide at half its height in the cold, and 0.37 eV at 300 K. The two states' parabolas cross 0.03 eV up, which is the classical barrier to capture without light. Any error in HSE06's gap passes into these energies. Stiff modes rule the phonons' mean energy, so the Huang–Rhys factor is a lower bound. By these energies so much of what the capture frees goes to phonons that it would hardly give light, so its peak and width are only for information. In our tests in GaN, this method's emission peaks were 0.15 to 0.9 eV too low.", "By this method a hole also traps itself in the perfect crystal, by 0.23 eV, so no more than the rest of its depth binds it to the defect.", "The remaining notes are on the crystal's structure and ground state.", "The crystal lies 14 meV per atom above another structure of this formula, one built by analogy with a form of RbTe, in space group Pbam."]}, "run_times": {"this_property": ["Our DFT code, r²SCAN single point, 2 runs (12 atoms): 17 s (36 k-points) and 27 s (96 k-points) on 4 vCPUs (AMD EPYC).", "Our DFT code, r²SCAN single point with band energies (12 atoms, 36 k-points, bands at 44 k-points): 20 s on 16 vCPUs (AMD EPYC).", "Our DFT code, r²SCAN single point with band energies, 2 runs (12 atoms, 36 k-points): 22 s (bands at 6 k-points) and 25 s (bands at 12 k-points) on 4 vCPUs (AMD EPYC).", "Our DFT code, HSE06 single point with band energies (12 atoms, 45 k-points, bands at 1 k-point): 81 s on 16 vCPUs (AMD EPYC).", "Our DFT code, r²SCAN single point with band energies (12 atoms, 80 k-points, bands at 4 k-points): 17 s on 4 vCPUs (AMD EPYC).", "Our DFT code, r²SCAN DFPT Γ-point phonons, permittivity and Born charges with their ground state (12 atoms, 45 k-points, further k-points of its own for the field's response): 79 s on 16 vCPUs (AMD EPYC).", "pydefect, finite-size charge corrections, 33 runs: 2 to 5 s each on 4 vCPUs, summing to 95 s.", "Its runs, timed or not, include those on the perfect crystal, and any on an element, but not those behind its hull of competing phases."]}}